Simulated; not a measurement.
{"material": "rock-salt MgO with 2 Be for Mg in 16 formula units, with its cations in a quasi-random order, as a (001) film at +1% biaxial strain", "wanted": "its permittivity, soft modes and gap, as a capacitor's dielectric", "series": ["rock-salt MgO with n times 1 Be for Mg, with its cations in a quasi-random order, as a (001) film at +1% biaxial strain: the share changes", "rock-salt MgO with 2 Be for Mg in 16 formula units, with its cations in a quasi-random order, as a (001) film under biaxial strain: the strain changes", "rock-salt MgO with 2 Be for Mg in 16 formula units, with its cations in a quasi-random order, as a (hkl) film at +1% biaxial strain: the film's plane changes"], "method": "Plane-wave PAW DFT in VASP 6.6.1 (a patched build, r10), at 0 K and without spin, in a neutral periodic cell, Mg₁₄Be₂O₁₆. It has a cutoff of 600 eV, mostly the GW potentials, a correction for Pulay stress, and 16 k-points, moved a quarter of a step off Γ. Its cations' order is the one in that cell whose pair correlations are nearest to a random alloy's. The learned potential PET-MAD searched for distortions from 33 shaken starts, and PBEsol relaxed its lowest 2 minima and went on from the lowest. As each Be can leave its site in many ways, the stress-free cell at first had three searches, of which a later one replaced the first only if PBEsol put it 3 meV per formula unit lower. Each functional relaxed the atoms and the lattice itself, and went on downhill wherever a vibration at Γ was unstable, alone or with a strain, whose stiffness was taken from the learned potential. So only distortions with this cell's period were tried. PBEsol then relaxed the cell again from the lowest minimum of at least eight more searches, each four times as long as the first and from another seed. None ended in another form of this phase that was clearly lower. Lower forms may remain. The film is a bulk cell with no surfaces, which can stretch and shear out of its plane. Its strain is counted from the stress-free cell's lattice in the same functional, with the shear that its dopants' order gives it, and is positive in tension. Force constants are by central differences: along all 93 directions in PBEsol, and along the soft and polar ones (13 in r²SCAN+rVV10 and 19 in the LDA) in the others, with PBEsol's between the rest. Optical permittivities and Born charges are by perturbation theory, which VASP doesn't have for meta-GGAs. So each permittivity that is labelled r²SCAN+rVV10 has that functional's structure and forces, but PBEsol's optical part and Born charges on that structure. For fields of 1 MV/cm, the atoms are relaxed at fixed strain under the field's forces on their zero-field Born charges, with the symmetry that the field leaves. Gaps are on a finer mesh through Γ. A hybrid's is for the r²SCAN+rVV10 structure, as PBEsol's gap there plus the hybrid's change from it on a coarse mesh. The dielectric-dependent hybrid is PBE0 with its share of exact exchange set to 1 over PBEsol's mean optical permittivity there.", "definitions": "Permittivities are relative and at fixed strain, for one domain with classical ions at 0 K, and have no part from moving walls, hopping defects or carriers. a, b and c are the conventional axes of the ideal rock-salt structure, as this cell deforms them. Where it shears them, values along a, b and c are along the three perpendicular directions that lie nearest to them. A mean is a third of the trace. A numerical range is for every force constant being 0.1 eV/Å² stiffer or softer, and a permittivity is given as over a value where a direction that carries a dipole is too flat to resolve. The permittivity between two fields is the change in electric displacement over the change in field, each applied to the relaxed cell. An axis's soft mode is the lowest transverse vibration that gives at least a tenth of the ions' permittivity along it, or else the one that gives most. Where several give about a tenth, a slight change in the forces can change which that is. Even with no strain, a film's plane can split equal vibrations, and so their share. A negative frequency is an imaginary one. A polar distortion is one that allows a polarisation which the ions on their ideal sites wouldn't, and may be only a dopant's off-centring. Shifts are from the nearest ideal sites, less the anions' mean shift. Their polarisation has no part from the electrons, and includes that of the atoms that move around a dopant or vacancy, which isn't ferroelectricity. Space groups hold within 0.012 Å, and coordinations are Hoppe's effective ones. A cell's framework is the bonds of the cations on Mg's sites, up to 1.3 times each one's mean length. The cell counts as its phase while it keeps most of the ideal framework's bonds, gains few others, and keeps roughly its shape, so it may be tilted, distorted, or rebuilt around a dopant.", "known_errors": ["Against measurements, where the first method is judged by marks that were set beforehand. In these checks alone, a cell with any polar distortion counts as having a 1/ε of 0, since none of the measured crystals is ferroelectric.", "1/ε of rock-salt oxides at room temperature, in r²SCAN+rVV10, PBEsol and the LDA: 4 values are off by a mean 20%, 32% and 29%, or with signs −18%, −32% and −27% (mark 20%). That passes.", "1/ε between undoped oxides or their axes, in r²SCAN+rVV10, PBEsol and the LDA: 20 changes are off by 23%, 24% and 26% of their mean size (mark 50%); the sign is right in 20, 20 and 20 of 20 (mark 80%). That passes. Scored again afterwards, with each polar cell's own permittivity: 20 changes are off by 24%, 26% and 26% of their mean size; the sign is right in 20, 19 and 20 of 20.", "1/ε with doping or alloying, in rutile, perovskites and MgO, where Al in rutile has only a sign, in r²SCAN+rVV10, PBEsol and the LDA: 7 changes are off by 132%, 122% and 136% of their mean size (mark 50%); the sign is right in 8, 5 and 7 of 10 (mark 80%). That misses. Scored again afterwards, with each polar cell's own permittivity: 7 changes are off by 62%, 72% and 63% of their mean size; the sign is right in 8, 6 and 7 of 10.", "Anatase's soft mode under strain, with no measurement on strained rutile, in r²SCAN+rVV10, PBEsol and the LDA: 3 changes are off by 113%, 121% and 62% of their mean size (mark 50%); the sign is right in 3, 3 and 3 of 3 (mark 100%). That misses.", "The permittivity in a field has no check against measurements for such oxides.", "Undoped oxides' soft modes at room temperature, in r²SCAN+rVV10, PBEsol and the LDA: 11 values are off by a mean 17%, 27% and 15%, or with signs −14%, −27% and −9% (mark 15%). That misses.", "Lattice constants from rutile to RuO₂, IrO₂ and SnO₂, in r²SCAN+rVV10, PBEsol and the LDA: 6 changes are off by 10%, 17% and 16% of their mean size (mark 20%); the sign is right in 6, 6 and 6 of 6 (mark 100%). That passes.", "Undoped oxides' lattice constants at room temperature, in r²SCAN+rVV10, PBEsol and the LDA: 12 values are off by a mean 0.2%, 0.3% and 1.2%, or with signs −0.2%, −0.3% and −1.2% (mark 0.5%). That passes.", "Undoped oxides' optical permittivity, which for the first method is PBEsol's on its structure, in r²SCAN+rVV10, PBEsol and the LDA: 7 values are off by a mean 15%, 16% and 15%, or with signs 15%, 16% and 15% (mark 10%). That misses.", "Undoped oxides' gaps, mostly optical ones, in HSE06, the dielectric-dependent hybrid, r²SCAN+rVV10, PBEsol and the LDA: 18 values are off by a mean 8%, 6%, 29%, 42% and 40%, or with signs −2.6%, 3.0%, −29%, −42% and −40% (mark 10%); 11 changes are off by 38%, 20%, 38%, 48% and 43% of their mean size (mark 50%); the sign is right in 10, 11, 10, 9 and 10 of 11 (mark 80%). That passes.", "Measured films of about Mg₁₃Be₃O₁₆ have a permittivity of 18 (Lee and others), nearly twice MgO's, which this method misses: r²SCAN+rVV10 gives about 9.6, against MgO's 9.5.", "A finer k-mesh moved a soft mode's force constant by up to 0.1 eV/Å² in rutile, anatase and SrTiO₃, which is about 3% of a permittivity of 100, and 30% of one of 1,000. Equivalent axes can differ by as much. Four cases were repeated whole on finer meshes, which moved their gaps by under 1%.", "In the first 63 repeats in Quantum ESPRESSO, with other potentials, PBEsol's 1/ε differed by a median 3%. Soft crystals differed more: KTaO₃'s permittivity was about 330 here and 2,500 there, and BaO's 109 and 75.", "A doped cell is one arrangement, and not an average over them. So the arrangement, and the cell's shape, can decide the sign of a change, and of a trend with the share.", "The learned potential slightly favours polar forms. Of the first 135 cells that were searched again from another seed, two ended lower, by 1 and 4 meV per formula unit. "], "static_permittivity_normal_to_the_film": {"r²SCAN+rVV10": 8.83, "PBEsol": 9.39, "LDA": 8.99}, "static_permittivity_along_a_b_c": {"r²SCAN+rVV10": [11.0, 10.2, 8.83], "PBEsol": [11.6, 10.9, 9.39], "LDA": [10.9, 10.3, 8.99]}, "mean_static_permittivity": {"r²SCAN+rVV10": 9.99, "PBEsol": 10.6, "LDA": 10.1}, "optical_permittivity_along_a_b_c": {"PBEsol on the r²SCAN+rVV10 structure": [3.21, 3.19, 3.17], "PBEsol": [3.23, 3.21, 3.19], "LDA": [3.17, 3.15, 3.13]}, "normal to the film": {"static_permittivity's_numerical_range": {"r²SCAN+rVV10": [8.78, 8.87], "PBEsol": [9.33, 9.45], "LDA": [8.93, 9.04]}, "permittivity_between_fields_of_±1_MV_per_cm": {"r²SCAN+rVV10": 8.83, "PBEsol": 9.38, "LDA": 8.97}, "polarisation_gained_in_each_field_uC_per_cm2": {"r²SCAN+rVV10": [0.69, 0.69], "PBEsol": [0.74, 0.74], "LDA": [0.7, 0.71]}, "energy_stored_in_each_field_J_per_cm3": {"r²SCAN+rVV10": [0.34, 0.35], "PBEsol": [0.37, 0.37], "LDA": [0.35, 0.35]}}, "soft_mode_along_a_b_c_per_cm": {"r²SCAN+rVV10": [391, 423, 471], "PBEsol": [374, 385, 450], "LDA": [392, 421, 469]}, "its_share_of_the_ions'_permittivity": {"r²SCAN+rVV10": [0.15, 0.19, 0.12], "PBEsol": [0.25, 0.12, 0.09], "LDA": [0.32, 0.1, 0.11]}, "the_cell's_lowest_and_highest_optical_vibration_per_cm": {"PBEsol": [191, 852]}, "gap_eV": {"r²SCAN+rVV10": 5.38, "PBEsol": 4.35, "LDA": 4.72, "HSE06": 6.31, "dielectric-dependent hybrid": 7.7}, "dielectric-dependent_hybrid's_share_of_exact_exchange": 0.313, "space_group": {"r²SCAN+rVV10": "P1, with a polar distortion", "PBEsol": "P1, with a polar distortion", "LDA": "P1, with a polar distortion"}, "a_b_c_A": {"r²SCAN+rVV10": [4.221, 4.205, 4.138], "PBEsol": [4.241, 4.226, 4.158], "LDA": [4.185, 4.177, 4.11]}, "angles_deg": {"r²SCAN+rVV10": [90.6, 89.9, 90.1], "PBEsol": [90.6, 89.9, 90.1], "LDA": [90.6, 89.9, 90.1]}, "volume_per_formula_unit_A3": {"r²SCAN+rVV10": 18.36, "PBEsol": 18.63, "LDA": 17.96}, "mean_polar_shift_of_Mg_along_a_b_c_A": {"r²SCAN+rVV10": [0.015, -0.029, 0.024], "PBEsol": [0.015, -0.03, 0.024], "LDA": [0.013, -0.028, 0.023]}, "polarisation_of_the_ions'_shifts_by_formal_charges_uC_per_cm2": {"r²SCAN+rVV10": 20.0, "PBEsol": 19.6, "LDA": 19.2}, "as_a_film": {"normal_along_a_b_c": [0.0, 0.01, 1.0], "mean_stress_in_the_plane_GPa": {"r²SCAN+rVV10": 2.7, "PBEsol": 2.4, "LDA": 2.7}, "energy_over_the_stress-free_cell_meV_per_formula_unit": {"r²SCAN+rVV10": 3.1, "PBEsol": 2.8, "LDA": 3.0}}, "what_explains_them_in_r²SCAN+rVV10": {"by_element": {"Be": {"mean_bond_A": 1.623, "shortest_bond_A": 1.59, "coordination": 3.0, "largest_shift_A": 0.81, "mean_PBEsol_born_charge_along_a_b_c_e": [1.95, 1.9, 1.92]}, "Mg": {"mean_bond_A": 2.09, "shortest_bond_A": 1.997, "coordination": 5.8, "largest_shift_A": 0.13, "mean_PBEsol_born_charge_along_a_b_c_e": [1.97, 1.98, 1.96]}, "O": {"largest_shift_A": 0.21, "mean_PBEsol_born_charge_along_a_b_c_e": [-1.97, -1.97, -1.96]}}, "framework's_bonds": {"ideal": 96, "lost": 6, "new": 0}, "valence_edge": {"over_the_mean_potential_at_the_oxygen_cores_eV": 121.52, "elements'_shares": {"O": 0.97}}, "conduction_edge": {"over_the_mean_potential_at_the_oxygen_cores_eV": 126.89, "elements'_shares": {"O": 0.5, "Mg": 0.4, "Be": 0.1}}}, "changes": {"from": "rock-salt MgO with 2 Be for Mg in 16 formula units, with its cations in a quasi-random order, as a (001) film at 0% biaxial strain", "1000 over the static permittivity normal to the film": {"r²SCAN+rVV10": 7.3, "PBEsol": 7.2, "LDA": 7.0, "methods_agree_on_the_sign": "yes"}, "1000 over the mean static permittivity": {"r²SCAN+rVV10": -2.9, "PBEsol": -2.7, "LDA": -2.2, "methods_agree_on_the_sign": "yes"}, "the permittivity between fields of ±1 MV/cm normal to the film": {"r²SCAN+rVV10": -0.62, "PBEsol": -0.72, "LDA": -0.61, "methods_agree_on_the_sign": "yes"}, "the gap, in eV": {"r²SCAN+rVV10": -0.12, "PBEsol": -0.11, "LDA": -0.13, "HSE06": -0.13, "dielectric-dependent hybrid": -0.14, "methods_agree_on_the_sign": "yes"}}, "r²SCAN+rVV10_structure": {"cell_A": [[4.221, 4.179, 4.118], [4.217, 4.226, -4.157], [-4.225, 4.23, -4.162]], "fractional_positions": {"Be": "0.2480 0.9094 0.7540; 0.2489 0.2369 0.9004", "Mg": "0.0106 0.2563 0.2483; 0.0050 0.0066 0.0037; 0.9925 0.7400 0.7578; 0.9972 0.5029 0.4904; 0.5021 0.2512 0.7426; 0.2489 0.4984 0.2434; 0.2495 0.7489 0.4949; 0.4892 0.0160 0.4880; 0.7440 0.0083 0.2520; 0.7616 0.2505 0.5112; 0.7551 0.5030 0.7586; 0.4959 0.7613 0.2494; 0.5077 0.4836 0.0161; 0.7375 0.7632 0.9989", "O": "0.0238 0.9862 0.5310; 0.0145 0.2547 0.7622; 0.9813 0.5202 0.9986; 0.4881 0.0194 0.0008; 0.2497 0.9916 0.2608; 0.5052 0.5039 0.5068; 0.9966 0.7581 0.2517; 0.2491 0.4743 0.7653; 0.2499 0.2647 0.4884; 0.5207 0.2523 0.2696; 0.7523 0.0031 0.7559; 0.4765 0.7606 0.7566; 0.2496 0.7607 0.9829; 0.7487 0.5055 0.2537; 0.7527 0.2531 0.0041; 0.7477 0.7551 0.5019"}}, "run_times": ["a search with the learned potential PET-MAD, 11 runs (32 atoms): 71 to 281 s each on 16 vCPUs (AMD EPYC, Intel Xeon).", "a search with the learned potential PET-MAD, 9 runs (32 atoms): 117 to 192 s each on 32 vCPUs (AMD EPYC, Intel Xeon).", "PBEsol relaxation in VASP, 12 runs (32 atoms): 87 to 406 s each on 32 vCPUs (AMD EPYC, Intel Xeon).", "PBEsol forces on displaced atoms in VASP, 22 runs (32 atoms): 297 to 591 s each on 32 vCPUs (AMD EPYC, Intel Xeon).", "r²SCAN+rVV10 relaxation in VASP, 2 runs (32 atoms): 509 to 678 s each on 32 vCPUs (AMD EPYC).", "PBEsol permittivity and Born charges by perturbation theory in VASP, 4 runs (32 atoms): 293 to 536 s each on 32 vCPUs (AMD EPYC, Intel Xeon).", "r²SCAN+rVV10 forces on displaced atoms in VASP, 14 runs (32 atoms): 174 to 586 s each on 32 vCPUs (AMD EPYC, Intel Xeon).", "r²SCAN+rVV10 relaxation under constant forces in VASP, 4 runs (32 atoms): 382 to 460 s each on 32 vCPUs (AMD EPYC).", "PBEsol relaxation under constant forces in VASP, 4 runs (32 atoms): 80 to 138 s each on 32 vCPUs (AMD EPYC, Intel Xeon).", "LDA relaxation in VASP, 2 runs (32 atoms): 95 to 135 s each on 32 vCPUs (AMD EPYC).", "LDA forces on displaced atoms in VASP, 14 runs (32 atoms): 53 to 306 s each on 32 vCPUs (AMD EPYC, Intel Xeon).", "LDA permittivity and Born charges by perturbation theory in VASP, 2 runs (32 atoms): 252 to 261 s each on 32 vCPUs (AMD EPYC).", "LDA relaxation under constant forces in VASP, 4 runs (32 atoms): 79 to 116 s each on 32 vCPUs (AMD EPYC).", "r²SCAN+rVV10 levels on a fine mesh in VASP (32 atoms): 185 s on 32 vCPUs (AMD EPYC).", "PBEsol levels on a fine mesh in VASP, 3 runs (32 atoms): 54 to 129 s each on 32 vCPUs (AMD EPYC, Intel Xeon).", "LDA levels on a fine mesh in VASP (32 atoms): 66 s on 32 vCPUs (Intel Xeon).", "HSE06 single point in VASP, 2 runs (32 atoms): 399 to 449 s each on 32 vCPUs (AMD EPYC).", "dielectric-dependent hybrid single point in VASP (32 atoms): 518 s on 32 vCPUs (AMD EPYC)."]}